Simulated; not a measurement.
{"series": "Films of CaAg (space group Cmcm) with diffuse faces", "what_changes": "the face and the current's direction", "about": "These values are gathered from the members' own records, and the series may have further members that aren't given here. A pair of members is compared in the methods that have both. The methods disagree on it if two put it in opposite orders, each by more than any stated margin, and it's otherwise too close to tell if one is within that margin. Signs are counted likewise. A percentage is null where the mean size is within the margin. Agreement between methods doesn't show that they're right.", "quantities": [{"quantity": "the resistivity at 10 nm and 295 K, in µΩ cm", "methods_and_checks": ["Plane-wave PAW DFT, on perfect crystals, each at its functional's own 0 K lattice. Each film or square line is a flawless single crystal at 295 K, with the bulk's bands, and with walls that are assumed to scatter every electron diffusely. Grain boundaries, liners, surface states and confinement are left out, so the narrowest widths only show that model's limit. It's solved in the relaxation-time approximation, in which each state takes the transport time of the nearest patch of the Fermi surface in the bulk's full Boltzmann solution for scattering by phonons. A mean is over 192 evenly spread orientations, as for long grains in series. This model passed its lab check on elemental metals' films. With diffuse faces the main method differed from 16 measured rises in resistivity of thin single-crystal films, of 6 elemental metals and nearly all from one laboratory, by 39% on average (12 too low), where our limit for passing is 50%, and gave about half of the one magnet's. It differed from 12 less certain values by a factor of 1.5 on average. An earlier study of this model missed a stricter limit on more films. Lines are unchecked. No compound has a firm check. The indices count a conventional cell whose a, b and c are 4.09, 11.31 and 4.63 Å."], "members": [{"member": "(001), with the current along [100]", "r²SCAN": 20.5, "PBEsol": 19.4, "RPBE": 20.3, "r²SCAN with spin–orbit coupling": 20.7}, {"member": "(001), with the current at right angles to [100]", "r²SCAN": 24.5, "PBEsol": 24.8, "RPBE": 22.5, "r²SCAN with spin–orbit coupling": 24.9}, {"member": "(100), with the current along [001]", "r²SCAN": 10.2, "PBEsol": 9.32, "RPBE": 9.89, "r²SCAN with spin–orbit coupling": 10.3}, {"member": "(100), with the current at right angles to [001]", "r²SCAN": 18.6, "PBEsol": 18.1, "RPBE": 16.9, "r²SCAN with spin–orbit coupling": 18.9}, {"member": "(010), with the current along [100]", "r²SCAN": 20.8, "PBEsol": 20.1, "RPBE": 21.2, "r²SCAN with spin–orbit coupling": 21.1}, {"member": "(010), with the current at right angles to [100]", "r²SCAN": 12.1, "PBEsol": 11.2, "RPBE": 12.0, "r²SCAN with spin–orbit coupling": 12.3}, {"member": "(110), with the current along [001]", "r²SCAN": 10.5, "PBEsol": 9.65, "RPBE": 10.2, "r²SCAN with spin–orbit coupling": 10.7}, {"member": "(110), with the current at right angles to [001]", "r²SCAN": 20.7, "PBEsol": 19.9, "RPBE": 19.0, "r²SCAN with spin–orbit coupling": 21.0}, {"member": "(101), with the current along [10-1]", "r²SCAN": 21.1, "PBEsol": 20.0, "RPBE": 21.3, "r²SCAN with spin–orbit coupling": 21.5}, {"member": "(101), with the current at right angles to [10-1]", "r²SCAN": 23.4, "PBEsol": 23.2, "RPBE": 21.4, "r²SCAN with spin–orbit coupling": 23.7}, {"member": "(011), with the current along [100]", "r²SCAN": 21.2, "PBEsol": 19.9, "RPBE": 21.1, "r²SCAN with spin–orbit coupling": 21.4}, {"member": "(011), with the current at right angles to [100]", "r²SCAN": 22.3, "PBEsol": 21.8, "RPBE": 20.6, "r²SCAN with spin–orbit coupling": 22.6}, {"member": "(111), with the current along [1-10]", "r²SCAN": 23.4, "PBEsol": 22.9, "RPBE": 21.7, "r²SCAN with spin–orbit coupling": 23.7}, {"member": "(111), with the current at right angles to [1-10]", "r²SCAN": 19.6, "PBEsol": 18.5, "RPBE": 19.5, "r²SCAN with spin–orbit coupling": 20.0}], "agreement": {"margin": 0.2, "all methods": {"on_each_member's_sign": {"agree": 14, "disagree": 0}, "on_each_pair's_order": {"agree": 77, "disagree": 6, "too_close_to_tell": 8}}, "PBEsol against r²SCAN": {"on_each_member's_sign": {"agree": 14, "disagree": 0}, "on_each_pair's_order": {"agree": 83, "disagree": 0, "too_close_to_tell": 8}, "mean_difference": -0.724, "mean_absolute_difference_as_percent_of_the_mean_size": 4.0, "mean_absolute_difference_in_changes_between_members_as_percent_of_their_mean_size": 9.2}, "RPBE against r²SCAN": {"on_each_member's_sign": {"agree": 14, "disagree": 0}, "on_each_pair's_order": {"agree": 79, "disagree": 4, "too_close_to_tell": 8}, "mean_difference": -0.808, "mean_absolute_difference_as_percent_of_the_mean_size": 4.7, "mean_absolute_difference_in_changes_between_members_as_percent_of_their_mean_size": 20.1}, "r²SCAN with spin–orbit coupling against r²SCAN": {"on_each_member's_sign": {"agree": 14, "disagree": 0}, "on_each_pair's_order": {"agree": 87, "disagree": 0, "too_close_to_tell": 4}, "mean_difference": 0.279, "mean_absolute_difference_as_percent_of_the_mean_size": 1.5, "mean_absolute_difference_in_changes_between_members_as_percent_of_their_mean_size": 2.0}}}]}